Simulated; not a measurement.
{"material": "amorphous Si₅₉Mg₄₁ oxide", "family": "silicate glasses and oxynitrides", "design": {"base": "Si", "second": "Mg", "second_percent": 41, "third": null, "third_percent": 0, "fourth": null, "fourth_percent": 0, "nitrogen": 0}, "nominal_atomic_percent": {"Mg": 15.83, "O": 61.39, "Si": 22.78}, "method": "One cell of this glass, which learned potentials quenched from the melt and DFT then relaxed. One cell's values scatter about the glass's. Springs kept the hot anions from pairing. So fast a quench leaves more disorder than a real glass has, and the composition may really crystallise or unmix. VASP then calculated the cells in r²SCAN+rVV10 at one k-point, without spin. A learned potential proposes how the ions follow a strain or a field, and directions in which it slides are pinned. That can leave one cell's modulus a fifth too high. The moduli are Voigt's averages, an upper bound. Neighbours are counted within 1.32 times the cation's usual distance to its three nearest anions, and their means are over the cations. The mean bond length averages each kind of bond's median. The formation energy is from the elements' crystals and molecules, with no correction. The electrons' responses are plain r²SCAN's. The spectrum is of independent electrons on a finer mesh, with the empty bands raised by HSE06's shift. Tauc's line is fitted where α is 30,000 to 200,000 per cm, and no gap is given where it ends well below the cells' lowest transitions. The index is at 633 nm, from ε∞ in a finite field, with that spectrum's dispersion.", "check_against_measurements": {"summary": "Against measurements on dense films and bulk glasses of oxides and oxynitrides, this method's mean error, and its root-mean-square error in a change, were: density 1% low and 5% (45 cases); Young's modulus 18% low and 21% (29 cases); index 1% high and 3% (34 cases); dielectric constant κ 3% low and 37% (76 cases); Tauc gap 13% low and 23% (31 cases, and 1 with no value). Over amorphous materials of all sorts, they were 1% high and 2% for 50 bond lengths, and 1% high and 13% for 53 coordination numbers. No formation energy or thermal conductivity was compared.", "properties": {"density": {"bar": "met", "least_change_taken_as_resolved": "12%"}, "Young's modulus": {"bar": "missed, with an error in a change of 21% (23% among films), against a bar of 11% and 64% for predicting no change", "least_change_taken_as_resolved": "26%"}, "refractive index": {"bar": "missed, with an error in a change of 4.1% among films, against a bar of 3.5% and 19% for predicting no change", "least_change_taken_as_resolved": "7%"}, "dielectric constant κ": {"bar": "missed, with an error in a change of 37% (45% among films), against a bar of 15% and 90% for predicting no change", "least_change_taken_as_resolved": "45%"}, "Tauc gap": {"bar": "missed, with an error in a change of 23%, against a bar of 9% and 39% for predicting no change", "least_change_taken_as_resolved": "26%"}, "mean bond length": {"bar": "missed, with an error in a change of 2.7% among films, against a bar of 2% and 22% for predicting no change", "least_change_taken_as_resolved": "4%"}, "mean coordination number": {"bar": "missed, with an error in a change of 13% (15% among films), against a bar of 10% and 69% for predicting no change", "least_change_taken_as_resolved": "17%"}}}, "atoms_in_the_cell": {"Mg": 16, "O": 62, "Si": 23}, "density_g_per_cm3": 2.579, "youngs_modulus_gpa": 77.205, "mean_coordination": 4.256, "mean_bond_length_angstrom": 1.804, "formation_energy_ev_per_atom": -2.959, "static_dielectric_constant": 5.82, "refractive_index": 1.549, "tauc_gap_ev": 6.163, "bulk_modulus_gpa": 53.715, "shear_modulus_gpa": 30.626, "electronic_dielectric_constant": 2.367, "hse06_gap_between_levels_at_gamma_ev": 5.452, "failures": [], "structure_from_the_learned_potential": {"cubic_cell_side_angstrom": 10.965, "positions_angstrom": {"Mg": [[10.566, 1.742, 7.697], [6.294, 8.139, 1.443], [4.379, 2.121, 10.612], [0.941, 10.922, 4.272], [5.57, 10.533, 0.514], [0.587, 9.629, 0.566], [4.136, 5.079, 2.754], [1.698, 3.275, 8.683], [8.241, 6.691, 7.507], [1.706, 6.128, 0.511], [7.939, 3.841, 6.743], [10.917, 6.573, 5.28], [6.935, 4.725, 0.884], [1.482, 3.57, 5.078], [1.613, 8.788, 6.436], [9.772, 9.358, 8.955]], "O": [[0.347, 5.237, 1.387], [3.342, 9.682, 2.304], [0.726, 7.819, 10.566], [7.863, 4.525, 4.78], [7.93, 0.935, 10.543], [1.636, 6.177, 8.739], [0.487, 9.623, 2.515], [10.74, 3.291, 9.106], [6.15, 4.77, 2.67], [3.271, 3.613, 9.739], [6.595, 5.614, 7.126], [9.458, 7.114, 0.852], [0.518, 8.678, 8.088], [9.2, 5.004, 7.732], [8.689, 7.574, 9.227], [7.246, 8.638, 6.113], [4.884, 7.612, 6.305], [8.811, 0.117, 2.01], [2.101, 7.504, 3.043], [2.971, 2.046, 5.521], [3.291, 5.022, 0.986], [5.069, 0.499, 9.808], [0.499, 1.889, 4.998], [10.644, 4.702, 4.643], [7.179, 6.933, 3.996], [9.882, 10.095, 10.74], [5.476, 3.865, 10.903], [1.709, 6.796, 6.202], [4.91, 1.321, 3.867], [2.125, 10.587, 5.986], [5.18, 9.963, 5.082], [4.101, 0.881, 7.435], [9.214, 2.332, 6.258], [1.853, 0.08, 0.534], [7.037, 6.594, 0.348], [3.143, 3.55, 3.606], [9.16, 7.155, 5.787], [8.954, 5.094, 2.524], [1.554, 1.538, 7.761], [5.5, 9.693, 7.744], [5.911, 10.028, 2.492], [5.257, 5.353, 4.958], [8.231, 2.893, 8.775], [3.845, 5.482, 7.223], [9.319, 0.368, 8.362], [8.79, 5.033, 10.32], [4.36, 6.22, 9.921], [2.411, 0.962, 3.127], [7.378, 9.526, 0.442], [2.959, 8.337, 9.119], [4.233, 0.998, 1.216], [10.553, 7.07, 3.194], [9.785, 0.235, 4.457], [8.557, 9.038, 3.789], [6.766, 1.006, 7.981], [9.282, 2.68, 3.621], [0.521, 8.708, 4.878], [5.075, 8.721, 10.849], [7.273, 0.378, 4.231], [4.698, 7.237, 2.544], [1.608, 4.251, 6.935], [2.95, 7.662, 0.66]], "Si": [[1.39, 7.791, 9.124], [5.665, 9.024, 6.29], [8.07, 1.236, 8.938], [3.392, 8.079, 2.199], [0.683, 8.294, 3.347], [9.286, 4.267, 3.898], [8.47, 6.71, 10.584], [2.649, 0.96, 6.718], [3.96, 7.77, 10.301], [9.875, 1.828, 4.883], [5.17, 6.014, 6.484], [2.916, 0.202, 1.686], [10.13, 6.1, 1.916], [5.748, 10.877, 3.831], [2.226, 5.692, 7.246], [8.099, 7.951, 4.888], [5.332, 0.263, 8.265], [8.531, 10.604, 0.466], [3.446, 2.003, 3.948], [9.361, 4.111, 9.061], [6.624, 5.402, 4.053], [8.549, 10.641, 3.532], [4.124, 4.729, 10.595]]}}, "structure_relaxed_by_dft": {"cubic_cell_side_angstrom": 10.928, "positions_angstrom": {"Mg": [[10.541, 1.738, 7.646], [6.287, 8.108, 1.46], [4.388, 2.123, 10.578], [0.936, 10.872, 4.27], [5.572, 10.502, 0.517], [0.601, 9.615, 0.563], [4.123, 5.076, 2.741], [1.682, 3.24, 8.69], [8.22, 6.663, 7.479], [1.707, 6.105, 0.483], [7.885, 3.833, 6.737], [10.884, 6.545, 5.274], [6.944, 4.695, 0.881], [1.459, 3.56, 5.073], [1.633, 8.749, 6.411], [9.738, 9.34, 8.911]], "O": [[0.345, 5.215, 1.35], [3.323, 9.661, 2.302], [0.723, 7.806, 10.541], [7.836, 4.505, 4.767], [7.898, 0.931, 10.502], [1.625, 6.153, 8.731], [0.481, 9.603, 2.508], [10.694, 3.253, 9.095], [6.124, 4.736, 2.652], [3.271, 3.598, 9.699], [6.573, 5.596, 7.111], [9.418, 7.113, 0.85], [0.512, 8.648, 8.047], [9.181, 4.985, 7.7], [8.651, 7.563, 9.185], [7.209, 8.618, 6.066], [4.842, 7.578, 6.275], [8.78, 0.142, 2.001], [2.086, 7.475, 3.028], [2.953, 2.061, 5.509], [3.296, 5.016, 0.972], [5.053, 0.491, 9.78], [0.486, 1.865, 5.037], [10.614, 4.681, 4.626], [7.146, 6.901, 3.967], [9.869, 10.074, 10.695], [5.484, 3.852, 10.849], [1.713, 6.757, 6.185], [4.896, 1.336, 3.864], [2.136, 10.544, 5.956], [5.128, 9.934, 5.064], [4.104, 0.886, 7.396], [9.147, 2.323, 6.242], [1.86, 0.107, 0.515], [6.998, 6.571, 0.357], [3.124, 3.561, 3.589], [9.127, 7.125, 5.761], [8.923, 5.064, 2.5], [1.557, 1.513, 7.756], [5.472, 9.642, 7.726], [5.894, 9.998, 2.485], [5.231, 5.32, 4.946], [8.181, 2.895, 8.748], [3.828, 5.438, 7.219], [9.294, 0.369, 8.32], [8.757, 5.028, 10.291], [4.359, 6.21, 9.87], [2.398, 0.968, 3.124], [7.375, 9.477, 0.448], [2.952, 8.32, 9.076], [4.241, 1.012, 1.231], [10.51, 7.036, 3.181], [9.75, 0.217, 4.448], [8.528, 8.992, 3.743], [6.745, 0.995, 7.941], [9.259, 2.656, 3.599], [0.518, 8.67, 4.868], [5.07, 8.704, 10.821], [7.247, 0.369, 4.236], [4.687, 7.216, 2.547], [1.577, 4.217, 6.938], [2.947, 7.644, 0.652]], "Si": [[1.382, 7.774, 9.095], [5.63, 8.987, 6.263], [8.044, 1.237, 8.897], [3.38, 8.056, 2.195], [0.668, 8.264, 3.332], [9.254, 4.244, 3.88], [8.425, 6.708, 10.549], [2.646, 0.958, 6.696], [3.961, 7.755, 10.26], [9.823, 1.81, 4.877], [5.142, 5.982, 6.469], [2.911, 0.22, 1.682], [10.092, 6.078, 1.893], [5.72, 10.848, 3.825], [2.212, 5.653, 7.242], [8.069, 7.917, 4.854], [5.316, 0.255, 8.236], [8.516, 10.57, 0.462], [3.43, 2.015, 3.938], [9.33, 4.097, 9.036], [6.595, 5.369, 4.035], [8.516, 10.597, 3.513], [4.132, 4.718, 10.545]]}}, "run_times": ["melt and quench on the learned potential PET-MAD-S 1.6, 6 runs (101 atoms): 4,513 to 4,778 s each on 4 vCPUs (AMD EPYC).", "r²SCAN+rVV10 relaxation in VASP, 6 runs (101 atoms): 191 to 428 s each on 16 vCPUs (AMD EPYC, Intel Xeon).", "r²SCAN response to a field in VASP, 4 runs (101 atoms): 885 to 1,220 s each on 16 vCPUs (AMD EPYC).", "r²SCAN+rVV10 force constants in VASP, 4 runs (101 atoms): 427 to 846 s each on 16 vCPUs (AMD EPYC, Intel Xeon).", "r²SCAN+rVV10 elastic constants in VASP, 6 runs (101 atoms): 568 to 738 s each on 16 vCPUs (AMD EPYC, Intel Xeon).", "HSE06 levels in VASP, 4 runs (101 atoms): 90 to 158 s each on 16 vCPUs (AMD EPYC, Intel Xeon).", "r²SCAN optical spectrum in VASP, 4 runs (101 atoms): 460 to 612 s each on 16 vCPUs (AMD EPYC, Intel Xeon).", "r²SCAN response to a field in VASP (again, by damped steps, as the Born charges had missed their sum rule) (101 atoms): 1,626 s on 16 vCPUs (AMD EPYC)."]}